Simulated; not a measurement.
{"formula": "SrLa2Ru", "space_group": "P-3m1", "property": "plasma frequency and Fermi velocity", "method": {"name": "r²SCAN", "program": "The DFT code and BoltzTraP2 26.3.1", "known_error": "In our tests on 28 metals, its plasma frequencies missed the measured ones by 13% in the median and were mostly too high, most of all in the magnets Fe and FeSn, at 1.7 and 2.6 times the measured."}, "notes": ["BoltzTraP2 interpolated the bands from 449 irreducible k-points. The sums over the Fermi surface are at 300 K, without spin–orbit coupling. The plasma frequency is Drude's, unscreened. All electrons are taken to have one mean free path λ, which isn't calculated. Correlations that make electrons heavier are left out.", "These are the figures of the magnetic order that is given, and can change much with that order."], "caution": "The crystal's structure or ground state is in some doubt; see the notes after the results.", "values": {"plasma_frequency_eV": 2.32, "rms_fermi_velocity_1e5_m_per_s": 3.46, "resistivity_times_mean_free_path_1e-16_ohm_m2": 33.7, "lowest_plasma_frequency_eV": 2.2, "highest_plasma_frequency_eV": 2.37, "resistivity_times_mean_free_path_along_best_axis_1e-16_ohm_m2": 32.4, "resistivity_times_mean_free_path_along_worst_axis_1e-16_ohm_m2": 36.7, "spin_polarisation_of_current_percent": 22}, "structure": {"cell": {"a": 4.227, "c": 9.817}, "sites": [["Sr", "1a", 0, 0, 0], ["La", "2d", "1/3", "2/3", 0.3517], ["Ru", "1b", 0, 0, 0.5]], "relaxed_in": "r²SCAN", "starting_structure": "a calculated one from the Alexandria database"}, "ground_state": {"method": "r²SCAN", "program": "dft", "energy_above_hull_meV_per_atom": 64, "magnetic_order": "ferromagnetic"}, "notes_on_the_results": {"notes": ["The plasma frequency is 2.37 eV in the ab plane and 2.20 along c, with a root mean square of 2.32.", "The resistivity times λ is 32.4 × 10⁻¹⁶ Ω m² in the ab plane and 36.7 along c, with a harmonic mean of 33.7.", "The mean plasma frequency is 1.81 eV for the majority spin and 1.45 eV for the minority spin, which add in squares. In these sums the two spins have 0.35 and 0.30 states per eV and atom, with root-mean-square velocities of 3.69 and 3.17 × 10⁵ m/s. With one relaxation time, the current's spin polarisation is 22%, in favour of the majority spin.", "The remaining notes are on the crystal's structure and ground state.", "DFT often gives a metal weak moments that the real one lacks, so this one's may not be real."]}, "run_times": {"this_property": ["r²SCAN single point with band energies, 5 runs (4 atoms, 1,701 k-points, spin-polarised): from 22 s (bands at 168 k-points) to 32 s (bands at 320 k-points) on 16 vCPUs, summing to 2.4 min.", "BoltzTraP2, band interpolation and Boltzmann transport, 3 runs (4 atoms): from 5 s (8 bands, 68 irreducible k-points) to 6 s (9 bands, 168 irreducible k-points) on 4 vCPUs (AMD EPYC), summing to 16 s.", "Together these used 40 vCPU-minutes."]}}